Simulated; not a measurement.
{"material": "amorphous B₀.₉Nb₀.₁O₁.₆ on GaN", "family": "amorphous insulators on GaN and silicon carbide", "design": {"channel": "GaN", "host": "B", "guest": "Nb", "share": 0.1, "nitrogen": 0}, "what": "one cell of amorphous B₀.₉Nb₀.₁O₁.₆", "formula": "Nb5B45O80", "method": "Quenched from the melt with the learned potential PET-MAD, which also gave the vibrations, and relaxed with its cell in r²SCAN (our DFT code). The gap with vibrations is from one snapshot, so its difference from the gap at rest is noisy. A gap is at Γ. It passes over one filled level for every 20 anions, and up to as many empty ones that are spread over fewer than ten atoms. The optical permittivity is from r²SCAN in VASP.", "check_against_measurements": {"summary": "Barriers for holes were compared with 18 photoemission values from three groups, mostly of simple oxides on GaN. A change of insulator within one group's values was 0.63 eV off, against 1.03 eV for predicting no change, but among the metal oxides alone it was hardly better than predicting no change. Barriers for electrons failed the same check (1.6 eV off, no better than no change), and oxynitrides, the interface's own dipole and the other properties are unchecked.", "properties": {"barrier for holes": {"bar": "missed, with an error in a change of 0.63 eV, where 0.5 was allowed and predicting no change gives 1.03", "least_change_taken_as_resolved": "0.65 eV"}}, "failed": {"barrier for electrons": "an error in a change of 1.63 eV, against a bar of 0.50 and 1.60 for predicting no change"}}, "known_limit": "Against 12 measured cases on GaN and SiC, ten of this method's conduction edges were within about 0.8 eV, as often high as low. MgO's was about 3 eV too low, and that of an oxide of Al and Ti 1.5 eV too high. So a change in the barrier for electrons between insulators was no better than predicting none.", "caveats": ["By our own rule, a cell is partly crystallised if its cations' strongest Bragg peak is over half a perfect crystal's. Glassy ones have 0.15 to 0.4 of it, and some lie between.", "The hybrid's gaps of these glasses can miss those of real films by about 2 eV either way. Silica's is 9.9 eV against a measured 8.9 (Afanas'ev and Stesmans, 2000), and MgO's barriers on GaN are 2.3 eV for holes and 0.1 for electrons, against a measured 1.2 and 2.8 (Supardan and colleagues, 2019)."], "quench_ps": 14.7, "partly_crystallised": false, "density_g_cm3": 2.01, "optical_permittivity_zz": 2.255, "gap_ev": {"r2scan": 5.304, "hse06": 6.533, "dielectric_dependent_pbe0": 9.192, "dielectric_dependent_pbe0_with_vibrations": 9.01}, "cations": {"B": {"anions_around": 3.0, "median_bond_angstrom": 1.365}, "Nb": {"anions_around": 5.6, "median_bond_angstrom": 1.946}}, "largest_force_left_ev_angstrom": 0.052, "structure_from_learned_potential": {"lattice_angstrom": [[12.29, 0.0, 0.0], [0.0, 12.29, 0.0], [0.0, 0.0, 12.29]], "sites_fractional": [["O", 0.8153, 0.6597, 0.6563], ["O", 0.8697, 0.5627, 0.3057], ["O", 0.0649, 0.7787, 0.7039], ["O", 0.1967, 0.1574, 0.3413], ["B", 0.7158, 0.6718, 0.6073], ["O", 0.1747, 0.2559, 0.9575], ["O", 0.2668, 0.7637, 0.2753], ["O", 0.9799, 0.9958, 0.5694], ["O", 0.2746, 0.7703, 0.956], ["B", 0.9365, 0.4414, 0.8282], ["O", 0.2167, 0.7011, 0.6159], ["Nb", 0.8934, 0.5283, 0.6255], ["Nb", 0.0459, 0.2252, 0.7955], ["B", 0.658, 0.4913, 0.1382], ["B", 0.7565, 0.903, 0.9842], ["B", 0.5538, 0.5752, 0.5494], ["O", 0.9704, 0.7371, 0.87], ["O", 0.3218, 0.0764, 0.6722], ["B", 0.703, 0.3184, 0.3567], ["B", 0.9587, 0.904, 0.0468], ["O", 0.1241, 0.8901, 0.2932], ["O", 0.6986, 0.7521, 0.5326], ["O", 0.9959, 0.3571, 0.8663], ["O", 0.7702, 0.402, 0.3295], ["B", 0.6617, 0.1349, 0.2795], ["B", 0.4246, 0.1102, 0.446], ["O", 0.6811, 0.9587, 0.043], ["O", 0.1824, 0.7986, 0.4495], ["O", 0.5478, 0.8619, 0.8332], ["O", 0.135, 0.0885, 0.5069], ["O", 0.4699, 0.1965, 0.7183], ["B", 0.5538, 0.9975, 0.37], ["O", 0.7261, 0.5688, 0.1779], ["O", 0.3544, 0.3181, 0.9387], ["Nb", 0.0727, 0.2667, 0.2472], ["B", 0.1853, 0.197, 0.0524], ["O", 0.8501, 0.4865, 0.4826], ["B", 0.416, 0.1301, 0.6484], ["O", 0.1331, 0.0345, 0.6871], ["O", 0.6291, 0.0828, 0.372], ["B", 0.7404, 0.0625, 0.7326], ["B", 0.1099, 0.1471, 0.419], ["O", 0.004, 0.8864, 0.1476], ["O", 0.2481, 0.3373, 0.3465], ["O", 0.5627, 0.4783, 0.1936], ["O", 0.3016, 0.6082, 0.0725], ["B", 0.8337, 0.5779, 0.2007], ["O", 0.3567, 0.7957, 0.5296], ["B", 0.4379, 0.3538, 0.0018], ["O", 0.3897, 0.5797, 0.8555], ["O", 0.995, 0.242, 0.6675], ["O", 0.5904, 0.8946, 0.3602], ["B", 0.0129, 0.6115, 0.1064], ["O", 0.7788, 0.866, 0.4015], ["B", 0.436, 0.739, 0.5832], ["O", 0.9809, 0.0959, 0.8546], ["O", 0.1969, 0.9024, 0.1108], ["B", 0.5427, 0.2751, 0.6846], ["O", 0.7018, 0.2372, 0.2809], ["O", 0.6904, 0.4312, 0.0504], ["B", 0.25, 0.765, 0.5312], ["B", 0.1483, 0.7029, 0.703], ["O", 0.8674, 0.4275, 0.7406], ["O", 0.4422, 0.7918, 0.1225], ["O", 0.8541, 0.8762, 0.0307], ["O", 0.3747, 0.2038, 0.4088], ["O", 0.2704, 0.9616, 0.9375], ["B", 0.2124, 0.9843, 0.0295], ["B", 0.9911, 0.6355, 0.9091], ["O", 0.4682, 0.643, 0.5369], ["O", 0.4114, 0.3928, 0.1026], ["B", 0.6468, 0.9078, 0.8156], ["B", 0.1065, 0.8967, 0.1851], ["O", 0.7269, 0.9091, 0.2238], ["O", 0.5198, 0.3361, 0.5951], ["O", 0.0295, 0.5577, 0.6275], ["B", 0.6482, 0.3578, 0.9786], ["Nb", 0.3095, 0.7514, 0.1232], ["O", 0.0233, 0.9507, 0.9695], ["B", 0.9985, 0.8054, 0.7879], ["B", 0.1211, 0.5126, 0.2413], ["B", 0.5761, 0.3795, 0.5096], ["O", 0.6388, 0.5931, 0.6209], ["O", 0.3582, 0.8523, 0.8028], ["O", 0.4855, 0.7781, 0.6744], ["O", 0.4466, 0.0249, 0.3781], ["Nb", 0.2649, 0.5951, 0.9136], ["O", 0.6621, 0.9821, 0.7344], ["O", 0.8258, 0.0625, 0.6626], ["O", 0.9628, 0.9126, 0.7905], ["B", 0.8779, 0.9804, 0.6082], ["B", 0.1959, 0.8168, 0.3411], ["O", 0.7349, 0.8789, 0.8788], ["B", 0.8287, 0.4846, 0.3741], ["B", 0.2463, 0.3444, 0.9418], ["O", 0.5613, 0.4858, 0.4836], ["O", 0.7345, 0.1452, 0.8067], ["O", 0.0559, 0.4228, 0.2447], ["B", 0.4625, 0.8313, 0.7687], ["O", 0.0226, 0.2052, 0.3899], ["B", 0.2797, 0.2315, 0.3647], ["O", 0.7191, 0.301, 0.915], ["O", 0.1957, 0.2527, 0.1468], ["O", 0.4617, 0.1075, 0.5492], ["O", 0.2251, 0.515, 0.2822], ["O", 0.8253, 0.8846, 0.5881], ["O", 0.199, 0.2004, 0.7563], ["O", 0.1822, 0.0859, 0.0561], ["O", 0.6381, 0.3122, 0.4464], ["B", 0.7685, 0.8357, 0.5083], ["B", 0.0776, 0.0403, 0.5903], ["B", 0.4605, 0.4384, 0.191], ["O", 0.1715, 0.6448, 0.7957], ["B", 0.3035, 0.8608, 0.8986], ["O", 0.6334, 0.2976, 0.7426], ["O", 0.9439, 0.5467, 0.8654], ["O", 0.4022, 0.44, 0.286], ["O", 0.6538, 0.0849, 0.18], ["O", 0.54, 0.3382, 0.9638], ["O", 0.9744, 0.2115, 0.1664], ["O", 0.9032, 0.6072, 0.1186], ["O", 0.0542, 0.6296, 0.0039], ["B", 0.6934, 0.2463, 0.8212], ["B", 0.6996, 0.8883, 0.3288], ["O", 0.2093, 0.4459, 0.9273], ["O", 0.0869, 0.6048, 0.1894], ["B", 0.2941, 0.4315, 0.3043], ["B", 0.9873, 0.9869, 0.8683], ["B", 0.6858, 0.9826, 0.1509], ["B", 0.221, 0.1054, 0.7058]]}, "structure_after_r2scan": {"lattice_angstrom": [[12.457, -0.259, 0.129], [-0.259, 12.038, 0.091], [0.129, 0.091, 12.296]], "sites_fractional": [["O", 0.7991, 0.6604, 0.6585], ["O", 0.867, 0.5753, 0.3025], ["O", 0.0901, 0.7791, 0.7198], ["O", 0.201, 0.1438, 0.3329], ["B", 0.7069, 0.6787, 0.6032], ["O", 0.1989, 0.2165, 0.9482], ["O", 0.2649, 0.7458, 0.2716], ["O", 0.9965, 0.9914, 0.5849], ["O", 0.258, 0.7507, 0.9512], ["B", 0.9456, 0.4346, 0.8098], ["O", 0.2176, 0.683, 0.6188], ["Nb", 0.8825, 0.5359, 0.6228], ["Nb", 0.0605, 0.224, 0.7831], ["B", 0.6607, 0.5073, 0.1335], ["B", 0.7499, 0.9015, 0.9898], ["B", 0.5334, 0.5958, 0.5526], ["O", 0.9906, 0.7317, 0.884], ["O", 0.3318, 0.0912, 0.681], ["B", 0.6693, 0.3445, 0.3491], ["B", 0.9391, 0.8867, 0.0574], ["O", 0.1062, 0.8448, 0.2938], ["O", 0.705, 0.7567, 0.5209], ["O", 0.01, 0.357, 0.8503], ["O", 0.7499, 0.4211, 0.327], ["B", 0.6346, 0.1617, 0.2645], ["B", 0.4243, 0.1139, 0.4505], ["O", 0.6897, 0.9787, 0.0406], ["O", 0.1836, 0.7703, 0.4482], ["O", 0.5401, 0.8772, 0.8407], ["O", 0.1516, 0.0819, 0.51], ["O", 0.4924, 0.1958, 0.7255], ["B", 0.5497, 0.0068, 0.3699], ["O", 0.7283, 0.5877, 0.1747], ["O", 0.3767, 0.291, 0.9435], ["Nb", 0.0647, 0.2528, 0.2483], ["B", 0.1822, 0.1734, 0.0515], ["O", 0.8309, 0.4994, 0.482], ["B", 0.4296, 0.141, 0.6532], ["O", 0.1417, 0.0598, 0.698], ["O", 0.6131, 0.1047, 0.3596], ["B", 0.7567, 0.0673, 0.7407], ["B", 0.1207, 0.1308, 0.4175], ["O", 0.9855, 0.8518, 0.1521], ["O", 0.2535, 0.3284, 0.3283], ["O", 0.5585, 0.5022, 0.1763], ["O", 0.3057, 0.5862, 0.064], ["B", 0.835, 0.5873, 0.1963], ["O", 0.3411, 0.8168, 0.5466], ["B", 0.4554, 0.3346, 0.0071], ["O", 0.3879, 0.5836, 0.8405], ["O", 0.0037, 0.2339, 0.6589], ["O", 0.5957, 0.9083, 0.3591], ["B", 0.0156, 0.5929, 0.0981], ["O", 0.7813, 0.894, 0.4004], ["B", 0.4274, 0.766, 0.5889], ["O", 0.9932, 0.0994, 0.8619], ["O", 0.1763, 0.8697, 0.1106], ["B", 0.562, 0.2838, 0.697], ["O", 0.6512, 0.2735, 0.2641], ["O", 0.7004, 0.4388, 0.0562], ["B", 0.2463, 0.7564, 0.5358], ["B", 0.1546, 0.6882, 0.7097], ["O", 0.8765, 0.4138, 0.7259], ["O", 0.4199, 0.7974, 0.1045], ["O", 0.8358, 0.8566, 0.0392], ["O", 0.372, 0.2017, 0.4066], ["O", 0.2546, 0.947, 0.9435], ["B", 0.1988, 0.9614, 0.0381], ["B", 0.0036, 0.6202, 0.9005], ["O", 0.4552, 0.6694, 0.5406], ["O", 0.425, 0.3693, 0.1083], ["B", 0.6438, 0.9144, 0.8236], ["B", 0.0874, 0.8586, 0.1872], ["O", 0.7336, 0.9485, 0.2253], ["O", 0.5346, 0.3564, 0.6175], ["O", 0.0145, 0.5786, 0.6101], ["B", 0.6631, 0.3612, 0.9852], ["Nb", 0.2966, 0.7318, 0.1172], ["O", 0.0004, 0.9548, 0.9895], ["B", 0.0212, 0.8043, 0.8021], ["B", 0.1198, 0.5029, 0.2396], ["B", 0.561, 0.3991, 0.5178], ["O", 0.619, 0.6098, 0.6212], ["O", 0.3541, 0.8506, 0.8098], ["O", 0.4846, 0.8104, 0.6725], ["O", 0.4437, 0.0197, 0.3932], ["Nb", 0.2671, 0.5727, 0.9073], ["O", 0.6718, 0.9903, 0.7435], ["O", 0.8439, 0.0606, 0.6737], ["O", 0.9858, 0.9113, 0.8028], ["B", 0.8911, 0.98, 0.615], ["B", 0.1895, 0.7872, 0.3388], ["O", 0.7241, 0.874, 0.887], ["B", 0.8153, 0.5002, 0.3728], ["B", 0.2703, 0.3111, 0.9357], ["O", 0.5293, 0.5027, 0.4905], ["O", 0.7563, 0.1541, 0.8108], ["O", 0.0515, 0.4122, 0.2528], ["B", 0.4584, 0.8468, 0.7737], ["O", 0.03, 0.18, 0.3927], ["B", 0.2824, 0.2232, 0.3541], ["O", 0.7365, 0.3082, 0.9228], ["O", 0.1738, 0.2448, 0.1348], ["O", 0.4672, 0.1266, 0.55], ["O", 0.2226, 0.511, 0.2767], ["O", 0.8333, 0.8878, 0.5842], ["O", 0.2145, 0.2349, 0.7366], ["O", 0.1745, 0.0618, 0.0768], ["O", 0.6105, 0.3349, 0.4428], ["B", 0.7739, 0.8468, 0.5026], ["B", 0.0914, 0.0449, 0.5998], ["B", 0.4641, 0.4421, 0.1835], ["O", 0.1636, 0.6157, 0.7961], ["B", 0.2914, 0.8486, 0.9012], ["O", 0.6533, 0.3044, 0.7515], ["O", 0.9474, 0.5455, 0.8396], ["O", 0.4011, 0.4542, 0.2747], ["O", 0.6397, 0.1085, 0.1669], ["O", 0.5575, 0.3334, 0.9682], ["O", 0.9561, 0.2012, 0.1813], ["O", 0.9081, 0.6007, 0.1117], ["O", 0.0578, 0.5899, 0.9942], ["B", 0.713, 0.2535, 0.8284], ["B", 0.7043, 0.9155, 0.328], ["O", 0.234, 0.4132, 0.9183], ["O", 0.089, 0.5938, 0.1803], ["B", 0.2949, 0.4312, 0.2932], ["B", 0.9907, 0.9888, 0.8824], ["B", 0.687, 0.0103, 0.1462], ["B", 0.2351, 0.1311, 0.7043]]}, "run_times": ["r²SCAN and HSE06 on the channel's crystal in our DFT code (4 atoms): 11 s on 16 vCPUs (Intel Xeon).", "melt, quench and vibrations of the glass with PET-MAD, 6 runs (130 atoms): 2,353 to 3,696 s each on 4 vCPUs (AMD EPYC).", "r²SCAN relaxation of the glass in our DFT code, 6 runs (130 atoms): 389 to 1,082 s each on 16 vCPUs (AMD EPYC, Intel Xeon).", "levels of the glass in our DFT code, once with HSE06 and twice with dielectric-dependent PBE0, 6 runs (130 atoms): 243 to 851 s each on 16 vCPUs (AMD EPYC, Intel Xeon).", "melt and quench of the insulator on the channel with PET-MAD, 10 runs (307 atoms): 897 to 2,189 s each on 16 vCPUs (AMD EPYC, Intel Xeon).", "r²SCAN relaxation of the stack in our DFT code, 10 runs (397 atoms): 556 to 1,227 s each on 16 vCPUs (AMD EPYC, Intel Xeon)."]}